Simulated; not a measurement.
{"material": "amorphous SiO₂/largely crystalline HfO₂ with an oxide layer of 75% Th and 25% B", "family": "dipole layers between amorphous silica and largely crystalline hafnia", "design": {"dopant": "B", "codopant": "Th", "share": 75}, "added_cations_1e14_per_cm2": {"B": 1.81, "Th": 5.44}, "method": "Learned potentials made this structure. NEP89 quenched the two films, and PET-MAD relaxed them, and then, with every mass set to 25 u, melted the middle of the stack at 5000 K, held it at 3200 K for 4.5 ps, cooled it to 1400 K in 9 ps and then to 100 K, and relaxed it. r²SCAN at 500 eV (PAW, Γ point, dipole correction) then relaxed it for up to 12 steps, towards 0.12 eV/Å. Atoms tagged 0 stayed where the potentials put them, and those tagged 2 moved as one body. The undoped stacks' and crystalline oxides' values were calculated beforehand in the DFT code, with the same PAW files. A threshold shift is the vacuum step of a blank, which is the same stack with a layer of HfO₂, less this stack's.", "check_against_measurements": "This method missed its check: for six elements, differences between mean shifts were 0.32 V off, where 0.25 was allowed and predicting no change gives 0.44. That supports a large change's direction, and not its size. The other quantities are unchecked. No measured shift was compared for B. No measured shift was compared for Th.", "limits": "There is no silicon channel, gate metal or fixed charge, and the layer was put at the interface by hand. The potentials have no explicit long-range electrostatics. PET-MAD's energies favour large dipoles more than r²SCAN's do, so it probably exaggerates differences between layers. The slab's free faces can set its gap. The melt's height is fixed by an assumed volume for each oxide, which the added thickness mostly repeats.", "note": "This is one small glass. Its step scatters from glass to glass by 0.6 to 1.2 V, depending on the layer, so only the mean of many is a prediction. A state's shares are as the DFT code divides it among the atoms, and another division would give other shares.", "zero_of_the_shifts": "The blank only adds HfO₂ to HfO₂, which should shift nothing, yet its vacuum step lies 0.26 ± 0.05 V from that of the stack with no layer, for an unknown cause. So the zero of these shifts is unsure by about that much, and those from the blank were mostly more negative than the measured ones.", "threshold_shift_of_all_cells_V": {"mean": -0.376, "standard_error": 0.064, "cells": 128, "mean_from_the_stack_with_no_layer": -0.111}, "r2SCAN": {"vacuum_step_hafnia_less_silica_eV": -0.237, "slab_gap_eV": 4.206, "highest_filled_state_shares": {"O": 0.95, "Si": 0.0, "Hf": 0.04, "Th": 0.0, "B": 0.0}, "lowest_empty_state_shares": {"O": 0.47, "Si": 0.06, "Hf": 0.1, "Th": 0.36, "B": 0.01}, "threshold_shift_V": -0.714, "largest_force_left_eV_per_angstrom": 0.114, "dopants": {"B": {"effective_coordination_number": 2.99, "oxygen_bond_angstrom": 1.378, "share_of_its_oxygens_on_Si": 0.33, "share_of_its_oxygens_on_Hf": 0.67}, "Th": {"effective_coordination_number": 5.11, "oxygen_bond_angstrom": 2.301, "share_of_its_oxygens_on_Si": 0.4, "share_of_its_oxygens_on_Hf": 0.67}}, "Si_O_Si_bridges": 40, "oxygens_on_one_Si": 16, "O_O_bonds": 0}, "structure_from_the_learned_potentials": {"cell_angstrom": [10.5, 10.5, 30.0], "elements": "O O O O Si O O Si O O O Si O O Si O O Si O O O O O O O O O O Si O Si O Si O O Si O Si O O O O Si O Si O O Si O O Si Si Si O O Si O O O O O Si Si O Si Si O Si Si Si O O O O O O O O O O Hf Hf Hf Hf Hf O Hf O O Hf Hf O O O O O O O O Hf O O O Hf Hf O Hf O O Hf Hf O Hf O O Hf O O O O O O Hf O O Hf Hf Hf O O Hf Hf Hf O Hf O O O O O O O O O O Th Th Th Th O O O O O Th O B O O O O O O B O Th O", "tags": "01000010101100001000110010110110011101110110101010101000111111100011011021212121222121112212122222112212122111122221211112211211211122221111122111111111111111111111111", "positions_angstrom": [[1.927, 1.31, 7.895], [1.407, 2.6, 15.347], [3.949, 4.829, 6.123], [0.362, 1.265, 5.774], [1.901, 1.433, 6.262], [4.692, 8.739, 5.639], [7.275, 7.391, 10.532], [2.369, 4.428, 6.253], [2.978, 0.064, 13.915], [0.579, 6.617, 7.697], [0.152, 3.79, 12.027], [6.815, 6.136, 14.388], [9.398, 4.539, 7.474], [5.057, 4.369, 8.324], [8.849, 8.543, 6.319], [2.846, 0.21, 5.747], [0.28, 6.195, 12.507], [0.757, 1.27, 9.011], [10.086, 7.746, 5.598], [2.122, 8.178, 6.118], [0.324, 0.524, 14.243], [8.571, 5.252, 11.474], [7.41, 8.107, 5.686], [7.438, 3.297, 8.7], [5.568, 2.43, 10.243], [5.612, 6.641, 6.933], [4.649, 7.883, 9.707], [2.105, 8.029, 10.353], [5.364, 5.053, 6.893], [1.879, 1.818, 12.481], [6.228, 0.454, 13.974], [6.166, 9.104, 7.757], [8.04, 3.655, 7.223], [8.123, 5.252, 14.629], [0.126, 5.208, 9.814], [0.938, 9.056, 10.77], [9.86, 1.13, 8.206], [1.527, 0.373, 13.201], [9.645, 1.297, 16.432], [0.978, 2.462, 10.03], [2.357, 2.89, 5.7], [7.693, 0.646, 10.549], [7.151, 6.015, 11.336], [6.804, 4.389, 6.412], [3.89, 9.185, 13.578], [1.598, 4.3, 7.709], [3.929, 8.856, 11.999], [5.981, 8.136, 6.45], [5.912, 1.036, 12.449], [1.528, 5.65, 5.499], [6.168, 1.024, 10.818], [9.491, 1.085, 6.619], [6.067, 3.765, 9.472], [8.904, 10.156, 6.168], [3.611, 9.394, 7.945], [0.962, 7.053, 6.18], [6.562, 6.38, 12.804], [0.864, 10.359, 9.797], [10.012, 8.366, 10.757], [1.23, 9.656, 12.239], [6.215, 4.928, 10.577], [10.444, 1.862, 15.131], [3.583, 7.7, 10.922], [8.875, 8.168, 7.893], [4.966, 9.235, 8.836], [0.256, 5.11, 8.212], [6.973, 7.421, 15.373], [1.446, 3.016, 11.459], [3.306, 9.262, 6.346], [10.174, 5.255, 11.368], [5.354, 10.375, 9.912], [8.444, 2.309, 6.399], [2.591, 6.623, 24.439], [10.104, 7.792, 20.246], [2.587, 1.374, 24.442], [9.566, 2.98, 14.424], [6.089, 9.063, 24.498], [2.58, 5.289, 20.934], [4.336, 1.414, 22.488], [4.344, 0.054, 18.669], [9.59, 5.252, 22.968], [4.339, 2.667, 24.072], [0.84, 7.916, 24.07], [8.702, 2.553, 17.683], [7.838, 7.916, 24.069], [9.897, 4.211, 17.11], [0.849, 6.197, 20.338], [9.787, 0.25, 20.809], [7.838, 1.416, 22.487], [0.839, 2.666, 24.07], [0.548, 2.131, 20.306], [2.59, 9.064, 24.501], [2.652, 2.564, 20.15], [0.841, 4.137, 22.682], [0.835, 1.415, 22.486], [2.589, 3.815, 24.499], [9.588, 6.62, 24.44], [7.836, 6.666, 22.485], [4.97, 2.492, 19.003], [0.709, 7.62, 16.749], [6.087, 6.623, 24.44], [9.589, 3.812, 24.493], [5.872, 9.779, 16.787], [2.591, 0.002, 22.973], [5.594, 1.264, 17.371], [6.089, 1.374, 24.442], [6.089, 5.252, 22.969], [4.198, 5.074, 18.833], [6.842, 3.141, 17.176], [8.048, 6.832, 20.304], [4.174, 1.149, 20.373], [7.839, 9.389, 22.682], [6.089, 0.003, 22.972], [9.59, 9.06, 24.493], [6.09, 3.814, 24.496], [7.847, 0.143, 20.129], [4.337, 6.664, 22.483], [6.158, 5.834, 20.796], [4.471, 6.979, 16.69], [7.692, 8.762, 19.86], [7.731, 6.174, 18.442], [4.339, 4.137, 22.682], [4.339, 7.914, 24.07], [2.276, 8.758, 17.343], [1.564, 6.083, 15.626], [7.839, 2.667, 24.07], [4.324, 8.767, 17.673], [3.204, 3.405, 18.365], [4.339, 9.387, 22.683], [0.432, 6.128, 18.158], [3.533, 6.122, 15.166], [4.219, 6.456, 20.367], [9.591, 0.002, 22.97], [0.843, 9.388, 22.683], [2.589, 5.252, 22.97], [7.838, 4.139, 22.681], [6.027, 0.354, 20.88], [5.559, 1.512, 15.069], [2.582, 10.499, 20.88], [9.538, 5.381, 20.833], [9.952, 8.942, 17.612], [9.589, 1.37, 24.442], [0.838, 6.663, 22.485], [7.539, 0.825, 18.25], [5.366, 9.574, 14.034], [3.534, 2.679, 14.849], [6.027, 5.396, 17.446], [8.279, 9.121, 9.727], [8.201, 9.141, 16.11], [0.912, 1.034, 18.822], [3.548, 4.349, 16.363], [3.672, 1.92, 16.907], [7.708, 0.05, 14.437], [3.203, 4.801, 13.488], [1.003, 9.425, 19.528], [2.375, 7.598, 19.943], [0.285, 4.745, 17.979], [5.081, 7.729, 19.117], [9.235, 2.611, 19.567], [2.681, 4.057, 11.3], [3.314, 7.925, 14.347], [5.526, 5.307, 14.971], [3.614, 6.227, 11.587], [3.16, 5.056, 12.132], [1.103, 4.022, 18.834], [10.249, 5.107, 14.472], [9.821, 7.604, 15.341]]}, "structure_after_r2SCAN": {"cell_angstrom": [10.5, 10.5, 30.0], "elements": "O O O O Si O O Si O O O Si O O Si O O Si O O O O O O O O O O Si O Si O Si O O Si O Si O O O O Si O Si O O Si O O Si Si Si O O Si O O O O O Si Si O Si Si O Si Si Si O O O O O O O O O O Hf Hf Hf Hf Hf O Hf O O Hf Hf O O O O O O O O Hf O O O Hf Hf O Hf O O Hf Hf O Hf O O Hf O O O O O O Hf O O Hf Hf Hf O O Hf Hf Hf O Hf O O O O O O O O O O Th Th Th Th O O O O O Th O B O O O O O O B O Th O", "tags": "01000010101100001000110010110110011101110110101010101000111111100011011021212121222121112212122222112212122111122221211112211211211122221111122111111111111111111111111", "positions_angstrom": [[1.927, 1.31, 7.895], [1.591, 2.434, 15.278], [3.949, 4.829, 6.123], [0.362, 1.265, 5.774], [1.901, 1.433, 6.262], [4.692, 8.739, 5.639], [7.209, 7.496, 10.375], [2.369, 4.428, 6.253], [2.987, 0.11, 13.832], [0.579, 6.617, 7.697], [0.054, 3.818, 11.996], [6.897, 6.224, 14.275], [9.398, 4.539, 7.474], [5.057, 4.369, 8.324], [8.849, 8.543, 6.319], [2.846, 0.21, 5.747], [0.4, 6.227, 12.435], [0.757, 1.27, 9.011], [10.086, 7.746, 5.598], [2.122, 8.178, 6.118], [0.288, 0.545, 14.132], [8.592, 5.459, 11.381], [7.41, 8.107, 5.686], [7.438, 3.297, 8.7], [5.575, 2.478, 10.29], [5.612, 6.641, 6.933], [4.632, 7.883, 9.683], [2.09, 8.034, 10.313], [5.364, 5.053, 6.893], [1.828, 1.836, 12.377], [6.277, 0.363, 13.958], [6.166, 9.104, 7.757], [8.04, 3.655, 7.223], [8.209, 5.325, 14.371], [0.153, 5.218, 9.799], [0.922, 9.041, 10.763], [9.86, 1.13, 8.206], [1.53, 0.41, 13.133], [9.787, 1.273, 16.406], [0.901, 2.497, 9.988], [2.357, 2.89, 5.7], [7.703, 0.73, 10.524], [7.147, 6.161, 11.253], [6.804, 4.389, 6.412], [3.852, 9.196, 13.538], [1.598, 4.3, 7.709], [3.938, 8.87, 11.956], [5.981, 8.136, 6.45], [5.911, 0.96, 12.437], [1.528, 5.65, 5.499], [6.167, 1.049, 10.82], [9.491, 1.085, 6.619], [6.08, 3.798, 9.485], [8.904, 10.156, 6.168], [3.611, 9.394, 7.945], [0.962, 7.053, 6.18], [6.605, 6.617, 12.721], [0.824, 10.353, 9.785], [9.988, 8.369, 10.76], [1.256, 9.654, 12.21], [6.245, 4.992, 10.559], [10.569, 1.854, 15.11], [3.565, 7.704, 10.896], [8.875, 8.168, 7.893], [4.966, 9.235, 8.836], [0.256, 5.11, 8.212], [7.105, 7.365, 15.436], [1.357, 3.062, 11.422], [3.306, 9.262, 6.346], [10.18, 5.324, 11.341], [5.375, 10.404, 9.876], [8.444, 2.309, 6.399], [3.004, 6.811, 24.306], [10.542, 7.979, 20.113], [3.0, 1.562, 24.309], [9.71, 3.071, 14.559], [6.502, 9.251, 24.365], [2.995, 5.478, 20.792], [4.749, 1.602, 22.355], [4.615, 0.112, 18.592], [10.002, 5.44, 22.834], [4.752, 2.855, 23.939], [1.253, 8.104, 23.936], [8.912, 2.698, 17.539], [8.251, 8.104, 23.936], [10.18, 4.34, 17.082], [1.259, 6.372, 20.205], [10.224, 0.421, 20.682], [8.251, 1.604, 22.354], [1.252, 2.854, 23.937], [0.879, 2.279, 20.176], [3.002, 9.252, 24.368], [2.99, 2.703, 20.086], [1.254, 4.325, 22.548], [1.248, 1.603, 22.353], [3.002, 4.003, 24.366], [10.001, 6.808, 24.307], [8.249, 6.854, 22.352], [5.281, 2.582, 18.897], [0.969, 7.748, 16.596], [6.5, 6.811, 24.306], [10.002, 4.0, 24.36], [6.1, 9.818, 16.703], [3.004, 0.19, 22.84], [5.84, 1.329, 17.285], [6.502, 1.562, 24.309], [6.502, 5.44, 22.836], [4.609, 5.166, 18.723], [7.088, 3.348, 17.078], [8.47, 7.084, 20.147], [4.539, 1.281, 20.272], [8.252, 9.577, 22.549], [6.502, 0.191, 22.839], [10.002, 9.248, 24.36], [6.502, 4.002, 24.363], [8.254, 0.446, 20.004], [4.75, 6.852, 22.35], [6.586, 6.031, 20.657], [4.567, 7.071, 16.547], [8.145, 9.037, 19.726], [8.144, 6.485, 18.267], [4.752, 4.325, 22.549], [4.752, 8.102, 23.936], [2.508, 8.921, 17.189], [1.67, 6.104, 15.548], [8.252, 2.855, 23.937], [4.558, 8.827, 17.586], [3.526, 3.539, 18.308], [4.752, 9.575, 22.55], [0.776, 6.277, 18.049], [3.644, 6.145, 15.08], [4.636, 6.592, 20.222], [10.004, 0.19, 22.837], [1.256, 9.576, 22.55], [3.002, 5.44, 22.836], [8.251, 4.327, 22.548], [6.421, 0.522, 20.747], [5.723, 1.495, 15.033], [2.942, 10.646, 20.763], [9.948, 5.575, 20.682], [10.262, 9.055, 17.504], [10.002, 1.558, 24.309], [1.251, 6.851, 22.352], [7.751, 0.96, 18.101], [5.323, 9.542, 14.057], [3.683, 2.699, 14.819], [6.365, 5.689, 17.325], [8.309, 9.221, 9.699], [8.402, 9.175, 16.146], [1.303, 1.236, 18.67], [3.606, 4.419, 16.287], [3.916, 2.029, 16.876], [7.76, -0.093, 14.344], [3.217, 4.781, 13.422], [1.402, 9.61, 19.347], [2.869, 7.774, 19.698], [0.584, 4.898, 17.926], [5.57, 7.706, 18.821], [9.451, 2.589, 19.428], [2.581, 4.106, 11.243], [3.199, 7.953, 14.277], [5.609, 5.373, 14.813], [3.607, 6.232, 11.55], [3.12, 5.066, 12.081], [1.383, 4.18, 18.811], [10.349, 5.235, 14.46], [9.951, 7.636, 15.301]]}, "run_times": ["melt and quench of 2 cells with the learned potential PET-MAD, 64 runs (167 atoms): 2,367 to 5,486 s each on 4 vCPUs (AMD EPYC, Intel Xeon).", "r²SCAN relaxation, 128 runs (167 atoms): 151 to 1,305 s each on 16 vCPUs (AMD EPYC, Intel Xeon).", "HSE06 single point, 4 runs (167 atoms): 779 to 1,494 s each on 16 vCPUs (AMD EPYC, Intel Xeon)."]}